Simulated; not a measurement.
{"formula": "ZrFePt6", "space_group": "P4/mmm", "property": "altermagnetism and spin splitting", "method": {"name": "r²SCAN", "program": "dft", "known_error": "Its classing of a given order agreed with a second analysis for all 137 antiferromagnets in our tests, so it is as sure as the calculated order and structure."}, "notes": ["In the calculated order, spins are opposed in half of the Fe–Fe pairs at 3.96 Å and in all at 5.60 Å. The real crystal's pattern can be another.", "The values leave out spin–orbit coupling.", "The remaining notes are on the crystal's structure and ground state.", "r²SCAN puts the magnetic metals Cr, Fe and Co too low in energy beside many of their compounds, so one that has been made can seem unstable, most of all where that element is among its competing phases.", "r²SCAN can give a metal moments that are too large, or that the real one lacks, and can choose the wrong order."], "values": {"is_altermagnet": false, "largest_spin_moment_within_a_sphere_μB": 3.66}, "structure": {"cell": {"a": 3.962, "c": 7.887}, "sites": [["Zr", "1a", 0, 0, 0], ["Fe", "1b", 0, 0, 0.5], ["Pt", "1c", 0.5, 0.5, 0], ["Pt", "1d", 0.5, 0.5, 0.5], ["Pt", "4i", 0, 0.5, 0.2568]], "relaxed_in": "r²SCAN", "starting_structure": "a calculated one from the Alexandria database"}, "ground_state": {"method": "r²SCAN", "program": "dft", "energy_above_hull_meV_per_atom": 2, "magnetic_order": "antiferromagnetic"}, "notes_on_the_results": {"notes": ["It isn't an altermagnet, since a translation takes one spin's atoms to the other's, which makes the two spins' bands the same at every k-point. None of the orders that were searched is one."]}}